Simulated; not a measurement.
{"material": "amorphous SiO₂/largely crystalline HfO₂ with an oxide layer of 50% Be and 50% La, at 3.6×10¹⁴ cations/cm²", "family": "thinner and thicker dipole layers between amorphous silica and largely crystalline hafnia", "design": {"dopant": "La", "codopant": "Be", "share": 50, "cations": 4}, "added_cations_1e14_per_cm2": {"Be": 1.81, "La": 1.81}, "method": "Learned potentials made this structure. NEP89 quenched the two films, and PET-MAD relaxed them, and then, with every mass set to 25 u, melted the middle of the stack at 5000 K, held it at 3200 K for 4.5 ps, cooled it to 1400 K in 9 ps and then to 100 K, and relaxed it. r²SCAN at 500 eV (PAW, Γ point, dipole correction) then relaxed it for up to 12 steps, towards 0.12 eV/Å. Atoms tagged 0 stayed where the potentials put them, and those tagged 2 moved as one body. The undoped stacks' and crystalline oxides' values were calculated beforehand in the DFT code, with the same PAW files. A threshold shift is the vacuum step of a blank, which is the same stack with a layer of HfO₂, less this stack's. The blank's layer has as many cations as this one. What HSE06 adds to the blank is taken from a blank with eight. No cell was tested for whether bonds still join the silica to the hafnia.", "check_against_measurements": "At this dose the method failed its check. With La, Al and Y, mean shifts from the blank were 0.165 V off, where predicting no shift gives 0.166, though the three came out in the measured order. From the stack with no layer, which wasn't the check's zero, they were 0.05 V off. The measured values were interpolated or scaled from other doses, and the other elements and quantities are unchecked at this one. No measured shift was compared for Be. Measured with La alone, in other stacks: −55 mV for each 10¹⁴/cm² (Suarez-Segovia et al., IEEE Electron Device Letters), and −0.35 V from a cap of unknown dose (Sato et al., VLSI Symposium 2008).", "limits": "There is no silicon channel, gate metal or fixed charge, and the layer was put at the interface by hand. The potentials have no explicit long-range electrostatics. PET-MAD's energies favour large dipoles more than r²SCAN's do, so it probably exaggerates differences between layers. The slab's free faces can set its gap. The melt's height is fixed by an assumed volume for each oxide, which the added thickness mostly repeats.", "note": "This is one small glass. Its step scatters from glass to glass by 0.6 to 1.2 V, depending on the layer, so only the mean of many is a prediction. A state's shares are as the DFT code divides it among the atoms, and another division would give other shares.", "zero_of_the_shifts": "The blank only adds HfO₂ to HfO₂, which should shift nothing, yet its vacuum step lies 0.21 ± 0.05 V from that of the stack with no layer, for an unknown cause. So the zero of these shifts is unsure by about that much, and those from the blank were mostly more negative than the measured ones.", "threshold_shift_of_all_cells_V": {"mean": -0.301, "standard_error": 0.077, "cells": 127, "mean_from_the_stack_with_no_layer": -0.089}, "r2SCAN": {"vacuum_step_hafnia_less_silica_eV": -0.832, "slab_gap_eV": 3.934, "highest_filled_state_shares": {"O": 0.96, "Si": 0.0, "Hf": 0.03, "Be": 0.0, "La": 0.01}, "lowest_empty_state_shares": {"O": 0.44, "Si": 0.0, "Hf": 0.56, "Be": 0.0, "La": 0.0}, "threshold_shift_V": -0.7, "largest_force_left_eV_per_angstrom": 0.108, "dopants": {"Be": {"effective_coordination_number": 3.92, "oxygen_bond_angstrom": 1.631, "share_of_its_oxygens_on_Si": 0.25, "share_of_its_oxygens_on_Hf": 1.0}, "La": {"effective_coordination_number": 4.19, "oxygen_bond_angstrom": 2.37, "share_of_its_oxygens_on_Si": 0.38, "share_of_its_oxygens_on_Hf": 0.75}}, "Si_O_Si_bridges": 42, "oxygens_on_one_Si": 12, "O_O_bonds": 0}, "structure_from_the_learned_potentials": {"cell_angstrom": [10.5, 10.5, 28.0], "elements": "O O O O O O Si O Si Si Si O O O O O Si Si Si O O O O O O Si Si Si O O O Si O O O O Si O O O O Si O O O O Si Si O O Si Si O O Si O O O O O Si Si Si Si O O O Si O O O Si O O Hf O O Hf Hf Hf O O O Hf O O O O Hf O O O Hf O O Hf O O O O Hf O Hf O O Hf O O O O O O Hf Hf Hf O Hf Hf O O O Hf Hf O Hf O O O Hf O Hf O O O O O O O O Hf Hf O O Hf Be O O Be La La O O O", "tags": "010001100100101110101101100111011110100001101111011100001100000110101010222211121121122122122121222111221222211122111111122211121211212121222211111111111", "positions_angstrom": [[2.609, 7.785, 8.45], [7.551, 4.083, 11.307], [5.663, 5.964, 8.666], [4.306, 8.141, 6.501], [8.296, 1.01, 6.338], [1.135, 6.166, 9.75], [8.869, 0.121, 12.471], [8.242, 5.737, 7.662], [5.286, 4.387, 8.6], [1.448, 2.558, 11.38], [10.488, 8.053, 6.615], [6.395, 3.799, 7.591], [0.612, 3.233, 12.587], [2.153, 3.563, 5.881], [5.239, 3.967, 10.14], [0.935, 9.205, 10.056], [5.162, 6.833, 13.222], [8.825, 5.439, 6.175], [1.236, 7.748, 9.288], [3.838, 4.085, 7.938], [4.62, 1.322, 10.146], [5.412, 8.204, 12.297], [0.274, 1.742, 6.171], [9.609, 4.544, 9.838], [7.419, 9.951, 12.856], [6.728, 1.001, 6.668], [0.624, 3.317, 6.416], [4.423, 1.632, 11.737], [7.813, 6.542, 10.006], [9.174, 10.411, 10.863], [6.477, 1.127, 8.296], [5.62, 0.313, 9.392], [6.072, 7.049, 14.566], [6.445, 10.003, 10.518], [5.326, 1.423, 16.734], [6.797, 8.0, 7.685], [0.665, 4.592, 9.389], [1.538, 8.068, 6.097], [9.853, 0.628, 8.366], [2.889, 5.972, 6.426], [6.051, 10.086, 6.244], [6.065, 9.659, 12.055], [0.822, 1.289, 10.559], [4.785, 4.361, 5.521], [5.439, 2.763, 12.318], [5.604, 5.52, 12.334], [10.146, 8.533, 14.392], [10.444, 0.102, 9.877], [9.567, 6.902, 5.877], [1.684, 3.747, 10.303], [7.204, 10.02, 17.476], [8.574, 5.328, 10.804], [9.976, 4.324, 5.846], [4.895, 9.647, 8.566], [7.15, 6.618, 8.479], [6.222, 2.207, 5.684], [0.973, 7.689, 14.004], [3.583, 6.772, 13.494], [7.487, 4.775, 5.412], [0.604, 3.731, 7.97], [3.409, 4.463, 6.404], [5.507, 8.925, 7.247], [6.265, 3.812, 5.97], [5.931, 4.132, 11.599], [4.811, 0.187, 12.446], [0.049, 7.833, 8.267], [8.844, 1.678, 12.887], [2.859, 7.511, 6.866], [4.636, 3.479, 15.237], [9.984, 9.557, 6.266], [8.499, 8.999, 17.861], [9.77, 0.587, 6.759], [8.876, 3.563, 20.574], [1.883, 8.814, 20.581], [7.126, 10.228, 21.059], [3.626, 1.168, 22.588], [0.288, 7.398, 19.01], [5.226, 1.839, 18.67], [10.397, 3.981, 16.829], [5.378, 2.315, 22.162], [3.608, 5.294, 18.913], [8.552, 3.345, 16.541], [3.632, 8.859, 22.539], [1.95, 1.306, 18.574], [2.901, 2.08, 11.926], [1.879, 6.092, 20.771], [7.129, 6.419, 22.583], [0.33, 4.764, 18.748], [7.128, 4.978, 21.058], [1.879, 3.564, 20.576], [4.701, 7.146, 17.099], [5.381, 3.561, 20.575], [3.627, 10.227, 21.062], [0.233, 1.909, 17.64], [8.878, 8.812, 20.577], [9.131, 3.668, 13.154], [0.129, 6.419, 22.585], [5.376, 0.841, 20.773], [7.128, 1.169, 22.584], [9.094, 6.109, 16.973], [3.862, 9.248, 17.316], [8.094, 0.54, 16.567], [8.877, 2.316, 22.159], [3.629, 3.61, 22.533], [4.049, 8.843, 15.378], [1.88, 7.563, 22.163], [1.878, 0.842, 20.773], [0.127, 1.17, 22.586], [3.63, 6.417, 22.584], [9.924, 4.747, 14.741], [8.829, 7.648, 14.603], [1.404, 5.72, 16.488], [0.128, 10.229, 21.062], [3.628, 4.978, 21.057], [8.108, 5.887, 15.216], [2.431, 0.296, 16.922], [6.527, 3.247, 16.026], [3.293, 2.152, 15.812], [6.015, 3.552, 18.03], [6.528, 5.278, 16.365], [3.364, 2.572, 18.125], [5.379, 7.564, 22.159], [1.878, 2.315, 22.161], [0.127, 8.86, 22.537], [5.483, 5.614, 18.073], [1.588, 3.258, 15.769], [0.066, 9.449, 15.703], [8.878, 0.839, 20.771], [1.832, 6.115, 18.32], [5.376, 8.813, 20.574], [9.943, 0.064, 17.138], [6.77, 0.296, 18.848], [5.379, 6.09, 20.769], [2.432, 8.139, 18.112], [7.126, 8.861, 22.534], [9.264, 5.558, 12.229], [7.128, 3.612, 22.535], [2.968, 0.931, 14.362], [0.125, 3.611, 22.532], [0.128, 4.979, 21.058], [8.879, 7.564, 22.162], [8.879, 6.091, 20.771], [3.762, 0.098, 19.002], [8.856, 7.134, 18.634], [5.322, 7.849, 15.772], [7.142, 6.122, 19.032], [6.018, 9.147, 16.87], [1.272, 8.649, 19.061], [1.786, 5.385, 14.284], [2.752, 9.37, 13.662], [9.983, 9.718, 13.244], [0.498, 10.087, 18.889], [7.455, 4.101, 14.223]]}, "structure_after_r2SCAN": {"cell_angstrom": [10.5, 10.5, 28.0], "elements": "O O O O O O Si O Si Si Si O O O O O Si Si Si O O O O O O Si Si Si O O O Si O O O O Si O O O O Si O O O O Si Si O O Si Si O O Si O O O O O Si Si Si Si O O O Si O O O Si O O Hf O O Hf Hf Hf O O O Hf O O O O Hf O O O Hf O O Hf O O O O Hf O Hf O O Hf O O O O O O Hf Hf Hf O Hf Hf O O O Hf Hf O Hf O O O Hf O Hf O O O O O O O O Hf Hf O O Hf Be O O Be La La O O O", "tags": "010001100100101110101101100111011110100001101111011100001100000110101010222211121121122122122121222111221222211122111111122211121211212121222211111111111", "positions_angstrom": [[2.609, 7.785, 8.45], [7.568, 3.937, 11.18], [5.663, 5.964, 8.666], [4.306, 8.141, 6.501], [8.296, 1.01, 6.338], [1.149, 6.161, 9.752], [8.894, -0.035, 12.449], [8.242, 5.737, 7.662], [5.286, 4.387, 8.6], [1.482, 2.54, 11.341], [10.488, 8.053, 6.615], [6.395, 3.799, 7.591], [0.639, 3.218, 12.537], [2.153, 3.563, 5.881], [5.224, 3.909, 10.114], [0.963, 9.2, 10.05], [5.162, 6.707, 13.128], [8.825, 5.439, 6.175], [1.238, 7.741, 9.289], [3.838, 4.085, 7.938], [4.609, 1.268, 10.136], [5.428, 8.109, 12.246], [0.274, 1.742, 6.171], [9.644, 4.528, 9.839], [7.424, 9.846, 12.837], [6.728, 1.001, 6.668], [0.624, 3.317, 6.416], [4.428, 1.548, 11.731], [7.811, 6.491, 10.004], [9.181, 10.341, 10.83], [6.477, 1.127, 8.296], [5.639, 0.293, 9.392], [6.012, 6.874, 14.509], [6.466, 9.959, 10.498], [5.259, 1.187, 16.62], [6.797, 8.0, 7.685], [0.69, 4.585, 9.391], [1.538, 8.068, 6.097], [9.853, 0.628, 8.366], [2.889, 5.972, 6.426], [6.051, 10.086, 6.244], [6.072, 9.574, 12.025], [0.818, 1.282, 10.542], [4.785, 4.361, 5.521], [5.479, 2.66, 12.281], [5.711, 5.432, 12.256], [10.106, 8.281, 14.294], [10.45, 0.088, 9.867], [9.567, 6.902, 5.877], [1.735, 3.731, 10.268], [7.098, 9.738, 17.338], [8.557, 5.253, 10.789], [9.976, 4.324, 5.846], [4.895, 9.647, 8.566], [7.15, 6.618, 8.479], [6.222, 2.207, 5.684], [0.935, 7.44, 13.909], [3.572, 6.574, 13.293], [7.487, 4.775, 5.412], [0.604, 3.731, 7.97], [3.409, 4.463, 6.404], [5.507, 8.925, 7.247], [6.265, 3.812, 5.97], [5.969, 4.02, 11.547], [4.817, 0.094, 12.41], [0.049, 7.833, 8.267], [8.941, 1.505, 12.908], [2.859, 7.511, 6.866], [4.522, 3.25, 15.156], [9.984, 9.557, 6.266], [8.373, 8.717, 17.755], [9.77, 0.587, 6.759], [8.758, 3.17, 20.452], [1.765, 8.421, 20.459], [7.009, 9.834, 20.937], [3.509, 0.775, 22.466], [0.172, 7.058, 18.941], [5.138, 1.556, 18.556], [10.332, 3.666, 16.724], [5.26, 1.922, 22.04], [3.504, 4.973, 18.801], [8.464, 3.093, 16.434], [3.514, 8.466, 22.417], [1.854, 0.983, 18.48], [2.926, 2.063, 11.899], [1.762, 5.699, 20.649], [7.011, 6.025, 22.461], [0.239, 4.421, 18.648], [7.01, 4.584, 20.936], [1.761, 3.171, 20.454], [4.631, 6.909, 17.032], [5.264, 3.168, 20.453], [3.51, 9.834, 20.94], [0.141, 1.599, 17.537], [8.76, 8.419, 20.455], [9.117, 3.511, 13.113], [0.012, 6.025, 22.463], [5.259, 0.447, 20.651], [7.011, 0.776, 22.462], [8.981, 5.892, 16.9], [3.724, 8.939, 17.212], [7.999, 0.253, 16.441], [8.76, 1.922, 22.037], [3.512, 3.216, 22.411], [3.912, 8.556, 15.269], [1.763, 7.17, 22.041], [1.761, 0.448, 20.651], [0.01, 0.776, 22.464], [3.512, 6.023, 22.462], [9.876, 4.524, 14.701], [8.782, 7.415, 14.501], [1.334, 5.411, 16.415], [0.011, 9.836, 20.94], [3.511, 4.584, 20.935], [8.035, 5.672, 15.155], [2.36, 0.03, 16.792], [6.436, 3.014, 15.923], [3.215, 1.864, 15.707], [5.922, 3.287, 17.942], [6.431, 5.031, 16.269], [3.27, 2.247, 18.056], [5.261, 7.171, 22.037], [1.761, 1.922, 22.039], [0.01, 8.467, 22.415], [5.378, 5.348, 17.977], [1.512, 2.954, 15.654], [-0.001, 9.182, 15.614], [8.76, 0.446, 20.649], [1.725, 5.798, 18.252], [5.259, 8.419, 20.452], [9.83, -0.223, 17.036], [6.656, -0.021, 18.723], [5.261, 5.696, 20.647], [2.302, 7.816, 17.994], [7.008, 8.467, 22.412], [9.173, 5.448, 12.25], [7.011, 3.218, 22.413], [2.904, 0.7, 14.211], [0.008, 3.218, 22.41], [0.01, 4.586, 20.936], [8.761, 7.171, 22.04], [8.762, 5.698, 20.649], [3.645, -0.247, 18.89], [8.735, 6.874, 18.582], [5.253, 7.645, 15.704], [7.027, 5.856, 18.933], [5.901, 8.911, 16.697], [1.145, 8.302, 18.938], [1.792, 5.151, 14.217], [2.703, 9.136, 13.522], [9.985, 9.474, 13.145], [0.392, 9.744, 18.767], [7.406, 3.891, 14.129]]}, "run_times": ["melt and quench of 2 cells with the learned potential PET-MAD, 64 runs (153 atoms): 1,815 to 4,744 s each on 4 vCPUs (AMD EPYC, Intel Xeon).", "r²SCAN relaxation, 127 runs (153 atoms): 96 to 649 s each on 16 vCPUs (AMD EPYC, Intel Xeon).", "HSE06 single point, 4 runs (153 atoms): 370 to 755 s each on 16 vCPUs (AMD EPYC, Intel Xeon)."]}